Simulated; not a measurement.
{"material": "A free film of monoclinic (P2₁/c) Hf0.5Zr0.5O2 with (110) faces, 8 layers of cations thick, at its crystal's own lattice, with 3 × (O replaced by NH) on each face of the cell", "series": ["A free film of monoclinic (P2₁/c) Hf0.5Zr0.5O2 with (110) faces, 8 layers of cations thick, at its crystal's own lattice, with both faces ended alike. What changes is the ending.", "A free film of a compound in the phase monoclinic (P2₁/c) with (110) faces, 8 layers of cations thick, at its crystal's own lattice, with 3 × (O replaced by NH) on each face of the cell. What changes is the compound.", "A free film of Hf0.5Zr0.5O2 with faces that come from the fluorite cube's {110}, 8 layers of cations thick, at its crystal's own lattice, with 3 × (O replaced by NH) on each face of the cell. What changes is the phase and its face.", "A free film of monoclinic (P2₁/c) Hf0.5Zr0.5O2 with (110) faces, 8 layers of cations thick, at its crystal's own lattice, with n × (O replaced by NH) on each face of the cell. What changes is the number n."], "method": "Plane-wave PAW DFT in VASP 6.6.1, with static nuclei and a 600 eV cutoff, on a neutral periodic film of Zr8Hf8O26N6H6 with 14 Å of vacuum and a dipole correction. It was cut from the crystal's r²SCAN+rVV10 structure (indexed on a cell of 5.109, 5.208 and 5.269 Å at 90.0°, 99.2° and 90.0°), with a face of 5.269 × 7.295 Å at 96.4°. Hf and Zr fill alternate planes, which cross the film. Energies are on a 2×1 k-mesh that is shifted off Γ. Levels are on a 2×2 one with Γ, which can miss a band's edge, and so are HSE06's energies, as differences from r²SCAN+rVV10's. One-shot HSE06 is HSE06's energy and levels on r²SCAN+rVV10's orbitals, without self-consistency. There is no vibrational energy, substrate or electrode. The learned potential PET-MAD, with an electrostatic term of ours, relaxed 1436 arrangements of a face on 1 cut of the crystal, with the inside held, and then 48 whole films. It also relaxed 2 starts made from the forms that like films take at another thickness or strain, in a smaller cell or in a like compound, or from its own with Hf and Zr exchanged. With steps from PET-MAD, r²SCAN+rVV10 relaxed 3 structures, and this is the lowest that keeps the phase. The others ended +0.19 and +0.20 eV from it. No larger cell was searched, and no other phase unless this film or a like one fell into it. Every atom was free, with no symmetry. The other functionals' values are single points on that structure and on its crystal's. By our own marks, a film keeps its phase if at most a twentieth of its middle layers' bonds break, as few are new, and as vectors they lie within 0.42 Å of the crystal's on average. A bond that moves by over 1.2 Å counts as broken.", "known_errors": ["We have no measured energy for this sort of ending.", "The crystals' ionisation energies in HSE06, one-shot or self-consistent, against 9 from photoemission on oxides and GaN: 7% off on average (our mark is 10%), and 3 are too large in size; the changes between them are 71% off (mark 50%), and 24 of 27 go the right way. This missed our marks.", "A search with twice the effort, from another seed, found a lower form, by over 0.02 J/m², in 3 of 34 films with an ending or moved ions that keep their phase. The largest gain was 0.09 J/m², or 8% of their mean surface energy.", "The records give the forms so found, but a film with no such start may have missed as much.", "With hydrogen on the faces, the levels depend on which of several nearly tied arrangements is lowest. In 33 of our first 94 watered films with several forms, those within 0.1 eV of each other differed by over 0.5 eV in the vacuum's step, and by up to 1.9 eV, or 30% of an ionisation energy.", "In PBEsol, Quantum ESPRESSO's energies for each area differ from VASP's by 1.1% on average, in 82 of our bare films.", "On average over the 306 of our bare Hf0.5Zr0.5O2 films that had both, one-shot HSE06 differs from self-consistent HSE06 by 0.2% in the energy for each area, +0.05 eV (+0.6%) in the ionisation energy and +0.13 eV (+2.4%) in the gap."], "thickness_at_the_crystal's_density_nm": 1.45, "r²SCAN+rVV10_phase": "Of the 78 bonds that its middle has as cut, it has broken 0, and it has made 0 new. As vectors they lie 0.07 Å from the crystal's. The coordination there is 6.7. So it keeps its phase.", "energies": {"about": "The film's energy over that of its crystal and the gases, for the area of its two faces, so it's their mean. The cell takes up 6 NH3 and gives off 6 H2O, as free molecules at 0 K.", "surface_energy_J_per_m2": {"r²SCAN+rVV10": 3.19, "r²SCAN": 3.01, "PBEsol": 2.725, "LDA": 2.916, "one-shot HSE06": 2.784, "HSE06": 2.781, "spread_as_percent_of_the_main_value": 15}, "the_compound's_usual_phase": "monoclinic (P2₁/c)", "the_film's_energy_over_that_phase's_crystal_and_the_gases_meV_per_cation": {"r²SCAN+rVV10": 951.2, "r²SCAN": 897.3, "PBEsol": 812.3, "LDA": 869.3, "one-shot HSE06": 829.8, "HSE06": 828.9}, "its_own_crystal's_part_of_that_meV_per_cation": {"r²SCAN+rVV10": 0.4, "r²SCAN": 0.3, "PBEsol": 0.1, "LDA": 0.3, "one-shot HSE06": 0.1, "HSE06": 0.1}, "coverage": "7.85 × (O replaced by NH) per nm²", "energy_of_the_change_from_the_bare_film_eV": {"for": "each (O replaced by NH)", "r²SCAN+rVV10": 1.102, "r²SCAN": 1.14, "PBEsol": 1.013, "LDA": 1.015, "one-shot HSE06": 1.066, "HSE06": 1.067, "methods_agree_on_the_sign": "yes"}}, "r²SCAN+rVV10_stress": {"about": "The film's stress beyond its crystal's, as the mean of its two faces. It's positive where a face would shrink, and x is along the cell's first axis.", "surface_stress_N_per_m": {"xx": -2.17, "yy": 1.07, "xy": 0.15}}, "levels_eV": {"the_top's_vacuum_over_the_bottom's": {"r²SCAN+rVV10": -0.01, "r²SCAN": -0.01, "PBEsol": -0.01, "LDA": 0.0, "HSE06": 0.0}, "about_the_edges": "Against the vacuum beside each face. The film's own edges are its last filled and first empty levels, wherever in the film they lie. The crystal's edges are those of the bulk, placed by the mean potential at the middle layers' cations, so they leave out surface states and confinement.", "the_film's_own_edges": {"r²SCAN+rVV10": {"top": {"ionisation_energy": 5.08, "electron_affinity": 1.37}, "bottom": {"ionisation_energy": 5.09, "electron_affinity": 1.38}, "gap": 3.71}, "one-shot HSE06": {"top": {"ionisation_energy": 5.69, "electron_affinity": 1.14}, "bottom": {"ionisation_energy": 5.7, "electron_affinity": 1.14}, "gap": 4.55}, "HSE06": {"top": {"ionisation_energy": 5.61, "electron_affinity": 1.16}, "bottom": {"ionisation_energy": 5.62, "electron_affinity": 1.16}, "gap": 4.46}}, "the_crystal's_edges": {"r²SCAN+rVV10": {"top": {"ionisation_energy": 5.4, "electron_affinity": 1.08}, "bottom": {"ionisation_energy": 5.41, "electron_affinity": 1.09}, "gap": 4.32}, "one-shot HSE06": {"top": {"ionisation_energy": 6.13, "electron_affinity": 0.63}, "bottom": {"ionisation_energy": 6.14, "electron_affinity": 0.64}, "gap": 5.5}, "HSE06": {"top": {"ionisation_energy": 6.0, "electron_affinity": 0.59}, "bottom": {"ionisation_energy": 6.0, "electron_affinity": 0.59}, "gap": 5.41}}, "change_in_the_crystal's_ionisation_energy_from_the_bare_film_as_the_faces'_mean": {"r²SCAN+rVV10": -0.72, "one-shot HSE06": -0.72, "HSE06": -0.79, "methods_agree_on_the_sign": "yes"}}, "r²SCAN+rVV10_structure": {"about": "Coordinations are Hoppe's effective ones, with their weighted bond lengths. An anion's charge is Bader's, with its hydrogens'. A face's anions are those down to 1.2 Å under its outer layer of cations.", "space_group_within_0.05_A": "P1", "its_cut_leaves_two_like_faces": true, "the_crystal": {"coordination": 6.7, "bond_A": 2.134, "bader_charge_e": 2.66, "anions": ["4 O on 3 cations at 2.09 Å, -1.31 e", "4 O on 4 cations at 2.20 Å, -1.36 e"]}, "layers_of_cations_from_the_top": {"coordination": [5.2, 6.6, 6.8, 6.7, 6.7, 6.8, 6.6, 5.3], "bond_A": [2.093, 2.164, 2.139, 2.134, 2.133, 2.139, 2.166, 2.091], "bader_charge_e": [2.5, 2.59, 2.65, 2.66, 2.66, 2.64, 2.59, 2.5]}, "spacings_between_them_A": [1.358, 2.156, 1.474, 2.142, 1.478, 2.149, 1.361], "their_changes_from_the_crystal's_percent": [-10.2, 2.2, -2.5, 1.5, -2.3, 1.8, -10.0], "each_face's_anions_and_any_foreign_ones_inside": {"top": ["1 NH on 3 cations at 2.22 Å, -1.21 e", "1 NH2 on 2 cations at 2.32 Å, -0.65 e", "3 O on 3 cations at 2.13 Å, -1.33 e"], "bottom": ["1 NH on 3 cations at 2.23 Å, -1.22 e", "1 NH2 on 2 cations at 2.30 Å, -0.65 e", "3 O on 3 cations at 2.13 Å, -1.33 e"], "inside": ["2 N on 4 cations at 2.13 Å, -1.66 e"]}, "cell_A": [[5.269, 0.0, 0.0], [-0.817, 7.249, 0.0], [0.0, 0.0, 28.9]], "fractional_positions": {"H": "0.5045 0.5112 0.7570; 0.6574 0.8490 0.7533; 0.5212 0.0372 0.7494; 0.5207 0.7686 0.2504; 0.3879 0.9580 0.2471; 0.5299 0.2913 0.2430", "N": "0.5269 0.9111 0.7349; 0.3715 0.4979 0.7315; 0.4005 0.7405 0.6515; 0.6351 0.0648 0.3478; 0.6688 0.3023 0.2675; 0.5167 0.8941 0.2654", "O": "0.8876 0.5282 0.7203; 0.0505 0.0127 0.7117; 0.7220 0.2378 0.6784; 0.2450 0.3392 0.6520; 0.8996 0.7354 0.6506; 0.4739 0.0379 0.6005; 0.9735 0.0462 0.6003; 0.6207 0.4298 0.5968; 0.1388 0.5292 0.5723; 0.8220 0.7636 0.5525; 0.3373 0.8603 0.5290; 0.9844 0.2422 0.5248; 0.4863 0.2515 0.5221; 0.5507 0.5533 0.4765; 0.0524 0.5640 0.4735; 0.7045 0.9461 0.4708; 0.2209 0.0472 0.4465; 0.9042 0.2818 0.4264; 0.4216 0.3777 0.4028; 0.5624 0.7663 0.3981; 0.0639 0.7596 0.3979; 0.1367 0.0687 0.3479; 0.7966 0.4706 0.3470; 0.3193 0.5716 0.3197; 0.9950 0.7997 0.2878; 0.1490 0.2762 0.2785", "Hf": "0.0736 0.2923 0.7101; 0.6108 0.5042 0.6667; 0.1710 0.8013 0.5927; 0.7030 0.0147 0.5393; 0.2490 0.3183 0.4651; 0.7808 0.5359 0.4163; 0.3391 0.8406 0.3414; 0.8618 0.0609 0.2915", "Zr": "0.1761 0.7456 0.7083; 0.6974 0.9659 0.6577; 0.2553 0.2725 0.5825; 0.7872 0.4910 0.5339; 0.3326 0.7941 0.4599; 0.8645 0.0075 0.4064; 0.4256 0.3018 0.3326; 0.9638 0.5167 0.2883"}}, "run_times": ["a crystal's r²SCAN+rVV10 relaxation in VASP, with steps from PET-MAD, 2 runs (12 atoms): 255 to 263 s each on 16 vCPUs (AMD EPYC).", "a search of the faces with the learned potential PET-MAD, 5 runs (48 to 54 atoms): 259 to 707 s each on 16 vCPUs (AMD EPYC, Intel Xeon).", "a film's r²SCAN+rVV10 relaxation in VASP, with steps from PET-MAD, 4 runs (48 to 54 atoms): 281 to 534 s each on 16 vCPUs (AMD EPYC, Intel Xeon).", "relaxations with the learned potential PET-MAD, 3 runs (48 to 54 atoms): 29 to 43 s each on 8 vCPUs (AMD EPYC).", "a film's single points in VASP, in r²SCAN+rVV10, r²SCAN, PBEsol and the LDA, with Bader's charges by critic2, 2 runs (48 to 54 atoms): 740 to 765 s each on 16 vCPUs (AMD EPYC).", "a film's one-shot HSE06 single point in VASP, after one in r²SCAN+rVV10, 2 runs (48 to 54 atoms): 756 to 810 s each on 16 vCPUs (AMD EPYC, Intel Xeon).", "a film's HSE06 single point in VASP, after one in r²SCAN+rVV10, 2 runs (48 to 54 atoms): 5,384 to 8,240 s each on 32 vCPUs (AMD EPYC).", "a crystal's single points in VASP, in r²SCAN+rVV10, r²SCAN, PBEsol and the LDA, with Bader's charges by critic2 (12 atoms): 167 s on 8 vCPUs (AMD EPYC).", "a crystal's one-shot HSE06 single point in VASP, after one in r²SCAN+rVV10, 3 runs (12 atoms): 180 to 282 s each on 8 vCPUs (AMD EPYC).", "a crystal's HSE06 single point in VASP, after one in r²SCAN+rVV10, 3 runs (12 atoms): 856 to 929 s each on 32 vCPUs (AMD EPYC).", "a crystal's single points in VASP, in r²SCAN+rVV10, r²SCAN, PBEsol and the LDA, with Bader's charges by critic2, 2 runs (12 atoms): 261 to 322 s each on 16 vCPUs (AMD EPYC).", "a molecule's r²SCAN+rVV10 relaxation in VASP, and its single points in the other functionals, 2 runs (3 to 4 atoms): 344 to 457 s each on 16 vCPUs (AMD EPYC, Intel Xeon)."]}